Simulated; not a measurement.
{"formula": "K2Yb2BiAs", "space_group": "P4mm", "property": "refractive index and optical absorption", "method": {"name": "r²SCAN+rVV10 by independent particles, moved to HSE06's gap, without excitons, local fields, phonons or spin–orbit coupling", "program": "dft"}, "notes": ["The remaining notes are on the crystal's structure and ground state.", "r²SCAN binds trivalent Yb too weakly, by about 0.6 eV for each Yb atom beyond its usual error, and divalent YbCl₂ by 0.4, in our tests against measurement.", "r²SCAN puts ytterbium's filled 4f states too high, so the real gap may be much wider than r²SCAN's.", "With spin–orbit coupling a gap in r²SCAN+rVV10 is usually too narrow, so it needn't be nearer the real one than the gap without."], "caution": "Some of these results are doubtful; see the notes after them.", "structure": {"cell": {"a": 5.116, "c": 8.145}, "sites": [["K", "1a", 0, 0, 0], ["K", "1b", 0.5, 0.5, 0.2581], ["Yb", "2c", 0.5, 0, 0.6512], ["Bi", "1a", 0, 0, 0.4226], ["As", "1b", 0.5, 0.5, 0.8266]], "relaxed_in": "r²SCAN+rVV10", "starting_structure": "a calculated one from the Open Quantum Materials Database"}, "values": {"refractive_index_at_589_nm": null, "onset_of_direct_absorption_at_1_per_μm_eV": null}, "ground_state": {"method": "r²SCAN+rVV10", "program": "dft", "energy_above_hull_meV_per_atom": 93, "magnetic_order": "none"}, "notes_on_the_results": {"notes": ["The unshifted direct gap is under 0.15 eV. The dipoles grow as one over that gap, and a shift doesn't shrink them, so the absorption near the edge can be far too high. So none of the figures in these notes is given as a value.", "Optical spectrum by independent particles, in the DFT code with r²SCAN+rVV10, without excitons, local fields, phonons or spin–orbit coupling. Every transition is moved up by 1.25 eV, which makes the least direct gap 1.36 eV, as in HSE06. The band gap in HSE06 is 1.33 eV, and without phonons nothing is absorbed between the two.", "The transition across r²SCAN+rVV10's least direct gap, at M, is weak: its Kane energy 2|p|²/m is 0.06 eV, as a mean over polarisations (0.09 across c and 0.00 along c). That is summed over the 8 transitions within about 0.03 eV of the lowest. The first one at that point whose mean Kane energy is 1 eV or more lies 2.79 eV higher.", "Averaged over polarisations, absorption reaches 1 per μm (10⁴ cm⁻¹) at 1.39 eV, which is 0.06 eV above the band gap of 1.33 eV, and 10 per μm at 1.67 eV. At 589 nm (2.10 eV) it is 22 per μm.", "Some polarisation reaches 1 per μm at 1.38 eV, and at 1.47 eV all of them do, a spread of 0.08 eV. By axis, it is first reached at 1.38 eV across c and 1.47 eV along c.", "Up to 8 eV, the mean ε₂, smoothed by 0.1 eV, has peaks of 5.6 at 2.1 eV and 12 at 4.8 eV.", "With the ions held, the mean permittivity is 7.16 in the static limit, for a long-wave index of 2.68 and a birefringence of 0.191. At 589 nm the mean refractive index is 2.75 (2.80 across c and 2.66 along c), with a birefringence of 0.140. That photon's energy lies above the direct gap, so the index there is the real part of a complex one, and can change fast with the wavelength. The mean index doesn't rise from 656 nm to 486, where it is 3.02 and 2.34, so it has no Abbe number.", "Sunlight (AM1.5G) offers 35.2 mA/cm² above the band gap of 1.33 eV, of which a film 500 nm thick on a mirror, with no reflection at its front, absorbs 33.4. With only the radiative loss of a perfect absorber with that gap, the film's efficiency would be 31.8%.", "The shift exceeds the gap that it corrects, so the strength of the absorption near the edge is uncertain. With Bi, spin–orbit coupling could lower the edge by anything from almost nothing to about 1.2 eV, and no value from this spectrum is corrected for that. If p, d or f levels of Bi form a band edge, spin–orbit coupling mixes them, which can brighten a weak or forbidden transition, though not one that parity forbids, and can shrink the spread between polarisations. r²SCAN+rVV10 misplaces the f levels of Yb, so the transitions from or to them are unreliable.", "The remaining notes are on the crystal's structure and ground state.", "Spin–orbit coupling takes the ground state's density of states at the Fermi level from 0.00 to 10.14 per eV per atom."], "on_the_method": {"known_error": "Our tests don't cover a spectrum that fails its checks."}}, "run_times": {"this_property": ["HSE06 single point with band energies (6 atoms, 64 k-points, bands at 2 k-points): 2.1 min on 16 vCPUs (Intel Xeon).", "r²SCAN+rVV10 single point with independent-particle optics (6 atoms, 150 k-points, 75-point k-mesh for the optics, 95 bands, k·p interpolation between the k-points): 47 s on 4 vCPUs (Intel Xeon).", "r²SCAN+rVV10 single point with independent-particle optics (6 atoms, 150 k-points, 1 k-point for the optics, 19 empty bands): 47 s on 4 vCPUs (Intel Xeon).", "Together these used 40 vCPU-minutes."]}}